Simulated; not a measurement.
{"formula": "AgCu2NbSe4", "space_group": "P-42m", "property": "second-order optical susceptibility", "method": {"name": "r²SCAN perturbation theory to third order, for the electrons at low frequency with the ions held, on the structure from r²SCAN+rVV10", "program": "The DFT code, with our own scripts for the figures over directions", "known_error": "In our tests on CdTe, ZnGeP₂, GaAs and ZnO, whose gaps in r²SCAN are under 1.5 eV, the largest entries were 1.2, 1.2, 1.35 and 3.2 times those measured with infrared light (ZnO's by Zu et al., arXiv:2304.14532), and a smaller entry was far rougher."}, "notes": ["The response has local fields but no excitons, and keeps r²SCAN's own gap, which is about 1.4 eV on its k-mesh, though a mesh can miss the band edges.", "d is half of χ⁽²⁾, in Voigt's notation with x, y and z along a, b and c. Symmetry, and Kleinman's at low frequency, gives the entries that aren't listed, and all change sign in the inverted crystal.", "A powder's d is Kurtz and Perry's root mean square over orientations, which ignores phase matching. The largest d is a size, without its sign.", "Copper's filled 3d levels lie too high in r²SCAN, which often makes the gap far too narrow, so the electrons' response may be several times too large.", "The remaining notes are on the crystal's structure and ground state.", "r²SCAN+rVV10 puts Cu's and Ag's filled d levels too high, so such a compound's gap is typically 0.6 to 1.1 eV too narrow, and can close."], "structure": {"cell": {"a": 5.649, "c": 6.034}, "sites": [["Ag", "1a", 0, 0, 0], ["Cu", "2f", 0.5, 0, 0.5], ["Nb", "1c", 0, 0, 0.5], ["Se", "4n", 0.2566, 0.2566, 0.274]], "relaxed_in": "r²SCAN+rVV10", "starting_structure": "a calculated one, made by putting other elements into a structure from the Materials Project or the Crystallography Open Database and relaxing it with the learned potential PET-OMat"}, "values": {"powder_d_pm_per_V": 6.73, "largest_d_with_pump_and_harmonic_polarised_alike_pm_per_V": 9.19, "light_polarised_for_that_d": "at θ = 55° from z and φ = 45° from x", "d_pm_per_V": {"d14": -7.96}, "refractive_indices_for_light_polarised": {"across c": 2.614, "along c": 2.469}, "miller_ratio_pm_per_V": 0.039}, "ground_state": {"method": "r²SCAN+rVV10", "program": "dft", "energy_above_hull_meV_per_atom": 0, "magnetic_order": "none"}, "notes_on_the_results": {"notes": ["Miller's ratio is the powder's d over the cube of the mean linear susceptibility. The run bounds its own numerical error at 0.01 pm/V in an entry of d."]}, "run_times": {"this_property": ["r²SCAN DFPT Raman tensors and χ⁽²⁾ with their ground state (8 atoms, 4×4×4 k-mesh, 6×6×6 k-mesh for the density and further k-points of its own for the field's response): 71 s on 16 vCPUs (AMD EPYC)."]}}